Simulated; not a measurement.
{"formula": "CuSbS2", "space_group": "Pnma", "property": "point defect", "of": {"defect": "interstitial S"}, "method": {"name": "r²SCAN+rVV10 supercell at one k-point, searched from several starting structures in PBEsol, corrected for its size, and set against HSE06's band edges", "program": "VASP 6.6.1, with our DFT code for the band edges and the permittivity, and pydefect 0.10.1 for the correction", "known_error": "This sort of defect wasn't checked systematically, but donors' levels deeper than 0.1 eV were 0.4 eV from measured ones on average, and anion vacancies' 0.6 eV; formation energies were 0.5 eV off for Schottky and Frenkel pairs, nearly all in halides, and a like calculation of neutral oxygen vacancies was 0.8 eV off."}, "notes": ["Charges from +2 to −2 were calculated, in a supercell of 64 atoms whose images lie 9.7 Å apart. There, at one mean-value k-point, away from Γ, VASP relaxed 16 defect structures with PBEsol, and then, with r²SCAN+rVV10, the best at each charge that the defect held. A relaxation stops, often at its first step in the second functional, once it is predicted to gain under 4 meV more in the first or 8 meV in the second, and that gain is counted. One that runs out of steps may have up to 50 meV left. The size correction (after Kumagai and Oba) uses a static permittivity of 15 to 38 by axis.", "The remaining notes are on the crystal's structure and ground state.", "r²SCAN+rVV10 puts Cu's and Ag's filled d levels too high, so such a compound's gap is typically 0.6 to 1.1 eV too narrow, and can close."], "caution": "Some of these results are doubtful; see the notes after them.", "values": {"host_band_gap_eV": 1.62, "stable_charges": [0, -2], "transition_levels": [{"charges": "0/-2", "above_valence_band_eV": 1.03, "below_conduction_band_eV": 0.59}], "formation_energy_with_fermi_level_at_valence_band_top_eV": {"+2": 2.4, "+1": 2.23, "0": 2.19, "-2": 4.25}, "formation_energy_with_fermi_level_in_mid_gap_eV": 2.19, "growth_for_these_energies": {"favours_the_defect": "most", "chemical_potentials_from_elements_at_0_K_eV": {"S": -0.53}, "in_equilibrium_with": ["solid Sb₂S₃ from the Materials Project", "solid Cu₉Sb₄S₁₂ (structure by analogy)"]}}, "structure": {"cell": {"a": 6.045, "b": 3.772, "c": 14.41}, "sites": [["Cu", "4c", 0.2458, 0.25, 0.1736], ["Sb", "4c", 0.2738, 0.25, 0.9364], ["S", "4c", 0.1216, 0.25, 0.3224], ["S", "4c", 0.378, 0.25, 0.5986]], "relaxed_in": "r²SCAN+rVV10", "starting_structure": "a measured one from the Crystallography Open Database"}, "ground_state": {"method": "r²SCAN+rVV10", "program": "our DFT code", "energy_above_hull_meV_per_atom": 2, "magnetic_order": "none"}, "notes_on_the_results": {"notes": ["Aligned by the mean electrostatic potential, HSE06's valence-band top lies 0.56 eV below r²SCAN+rVV10's, and its conduction-band bottom 0.08 eV above r²SCAN+rVV10's, whose gap is 0.98 eV with the supercell's settings. These values leave out spin–orbit coupling, which hardly changes the ground state's gap. Unless it is said below, a deep level stays put while those edges move, so its depth changes by that edge's shift.", "The level (0/−2) takes more than one electron at once (negative U), and there the charge −1 lies 0.11 eV higher. No positive state was found to be stable in the gap (though the crossing (+1/0) lies only 0.03 eV inside the valence band).", "At a charge of −2, it has 2 Cu at 2.28 Å, 1 Sb at 2.40 Å and 1 S at 2.72 Å, and 3 S atoms have moved 0.6 to 0.7 Å away from it. At a charge of 0, it has 1 S at 2.02 Å and 1 Cu at 2.24 Å, and one S atom has moved 1.1 Å away from it.", "These energies put the crystal 2 meV per atom above its competing phases of other formulas, which is within the functional's error, so it is taken as level with them, which narrows the chemical potentials' range or fixes them. From its element at 0 K, whatever else that would form, it costs 0.53 eV less.", "At a charge of −2 the defect can capture a hole from the valence-band top, which frees 0.92 eV. Its luminescence isn't settled, since its level (−1/−2) turns on whether one of its orbitals moves with a band edge, which is in doubt, so these numbers are only for information. The atoms then move, by 2.4 amu^½ Å in mass-weighted distance, and give 0.12 eV to phonons, so the emission peaks at 0.80 eV. Of that relaxation, 0.04 eV is the correction for the cell's size, mostly for the ions' polarisation beyond it. The motion and its forces are only those within the cell. By the forces that set off that motion, the phonons' mean energy is 24 meV, and so the Huang–Rhys factor is 5.1. That makes the band 0.13 eV wide at half its height in the cold, and 0.19 eV at 300 K. The two states' parabolas cross 1.3 eV up, which is the classical barrier to capture without light. Any error in HSE06's gap passes into these energies. This capture is at the level (−1/−2), 0.92 eV above the valence-band top and 0.70 eV below the conduction-band bottom. That isn't among the levels above, since the state at a charge of −1 misses being stable by 0.11 eV where it comes nearest. In that state, with one unpaired electron and 50% of the atoms' spin on two Cu and one S, it has 2 Cu at 2.26 Å and 1 Sb at 2.40 Å.", "These numbers aren't settled, and are only for information. With the Fermi level at the valence-band top, the formation energy came out at 3.33 eV at a charge of −1.", "At a charge of +2 and +1, where it isn't stable, the last carriers may be the band's own, which only so small a cell holds near the defect. Each charge's spin was chosen in PBEsol, at a k-point that splits degenerate levels, so a higher one may be the true one. Only its likeliest places were calculated, so a lower one may have been missed. Only the nearest neighbours are listed, so longer bonds may be left out.", "The remaining notes are on the crystal's structure and ground state.", "Learned potentials relaxed some other structures of this formula and put them higher, and DFT didn't calculate them, so one may still be lower."]}, "run_times": {"this_property": ["Our DFT code, r²SCAN single point, 2 runs (16 atoms): 13 s (30 k-points) and 25 s (120 k-points) on 4 vCPUs (Intel Xeon).", "Our DFT code, r²SCAN single point with band energies (16 atoms, 30 k-points, bands at 56 k-points): 8 s on 16 vCPUs (AMD EPYC).", "Our DFT code, r²SCAN single point with band energies, 5 runs (16 atoms): from 12 s (30 k-points, bands at 15 k-points) to 23 s (30 k-points, bands at 29 k-points) on 4 vCPUs, summing to 89 s.", "Our DFT code, HSE06 single point with band energies (16 atoms, 64 k-points, bands at 4 k-points): 4.4 min on 16 vCPUs (AMD EPYC).", "Our DFT code, r²SCAN DFPT Γ-point phonons, permittivity and Born charges with their ground state (16 atoms, 80 k-points, further k-points of its own for the field's response): 1.9 min on 16 vCPUs (AMD EPYC).", "pydefect, finite-size charge corrections, 17 runs: 2 to 3 s each on 4 vCPUs (AMD EPYC), summing to 49 s.", "Its runs, timed or not, include those on the perfect crystal, and any on an element, but not those behind its hull of competing phases."]}}